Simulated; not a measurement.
{"property": "how strain changes a point defect's energies", "host": "bcc Mo", "formula": "Mo", "defect": "Ga on a site of Mo", "symbol": "Ga_Mo", "method": "Plane-wave PAW DFT, in a supercell of 128 sites with 6×6×6 k-points, Methfessel–Paxton smearing of 0.2 eV and the defect's own symmetry, at 0 K and without vibrations, dispersion or spin–orbit coupling. It started on that site and was rattled and relaxed, and no other site was searched. PBEsol relaxed the atoms to 0.005 eV/Å without strain, and to 0.01 at each strain of the series. r²SCAN and RPBE each moved the atoms again, without strain. Each method has its own lattice and elastic constants, and its cutoff's middle is 390 eV in PBEsol, 450 eV in r²SCAN and 390 eV in RPBE. Each relaxed cell was searched for lower electronic states of that symmetry. A strained one starts from the unstrained structure and magnetic order, so another form may come lower under strain. Dipoles come from the stress less the perfect supercell's, averaged over the defect's own symmetry.", "known_error": "On about 4×4×4 k-points the main method (PBEsol, or RPBE in Fe, Co and Ni) missed 63 measured volumes of solutes and vacancies in elemental metals by just over 25% of their mean size on average, with every clear sign right, which narrowly fails a mark that was set beforehand. It was worst in iron and for both vacancies that were checked, whose contractions came out about twice the measured ones. No compound was checked. The series' departures from straight lines depend on the k-mesh, and are unsure.", "definitions": "Strain and stress are positive in tension. The conventional cell's a lies along x and its b in the plane of x and y, and tensors are listed as xx, yy, zz, yz, xz and xy. The elastic dipole is minus the formation energy's slope in the strain, with the atoms' chemical potentials fixed. The relaxation volume is that energy's slope in the pressure, where 1 Å³ is 6.24 meV/GPa. It's the crystal's change of volume at a fixed number of sites. An atom's listed neighbours are only its nearest, and may leave out bonds that are over about a tenth longer. Under biaxial strain the crystal is a film on the named plane with a free face, and under uniaxial stress a bar along the named direction with free sides, both by linear elasticity.", "notes": [], "host_crystal": {"space_group": "Im-3m", "a_b_c_Å": {"PBEsol": [3.13, 3.13, 3.13], "r²SCAN": [3.151, 3.151, 3.151], "RPBE": [3.175, 3.175, 3.175]}, "volume_per_atom_Å3": {"PBEsol": 15.33, "r²SCAN": 15.64, "RPBE": 16.0}, "bulk_modulus_GPa": {"PBEsol": 280, "r²SCAN": 272, "RPBE": 249}, "elastic_constants_in_PBEsol_GPa": {"C11": 498, "C12": 171, "C44": 106}}, "structure_in_PBEsol": {"point_group_within_0.04_Å": "m-3m", "in_words": "One Ga has 8 Mo at 2.74 Å, and lies on a site of Mo, which in the perfect crystal has 8 neighbours at a mean 2.71 Å.", "nearest_atoms_Å": ["Ga 0.00 0.00 0.00", "Mo 1.58 1.58 -1.58", "Mo -1.58 -1.58 1.58", "Mo -1.58 -1.58 -1.58", "Mo -1.58 1.58 -1.58", "Mo 1.58 1.58 1.58", "Mo 1.58 -1.58 -1.58", "Mo 1.58 -1.58 1.58", "Mo -1.58 1.58 1.58"]}, "Bader_charges_and_volumes_in_PBEsol": "Ga -0.13 e and 13.7 Å³", "elastic_dipole_eV": {"PBEsol": [-2.3, -2.3, -2.3, 0.0, 0.0, 0.0], "r²SCAN": [-2.4, -2.4, -2.4, 0.0, 0.0, 0.0], "RPBE": [-1.5, -1.5, -1.5, 0.0, 0.0, 0.0]}, "relaxation_volume_Å3": {"PBEsol": -1.3, "r²SCAN": -1.4, "RPBE": -1.0}, "slopes_of_the_formation_energy": {"meV_per_%_of_biaxial_strain": {"(1 1 0)": {"PBEsol": 25, "r²SCAN": 27, "RPBE": 17}}, "meV_per_%_of_strain_under_uniaxial_stress": {"[1 0 0]": {"PBEsol": 11, "r²SCAN": 12, "RPBE": 8}}}, "agreement_of_the_methods": "Each of the defect's volumes and slopes has 3 methods. Of the 3 that aren't close to zero, they agree on every sign, and their range is a median 37% of the largest size.", "series_in_PBEsol": {"hydrostatic_pressure": {"volume_change_%": [-1.5, 0.0, 1.5], "pressure_GPa": [4.34, 0.0, -4.06], "defect": {"change_in_formation_energy_meV": [-37, 0, 31], "mean_distance_from_Ga_to_its_8_nearest_Mo_Å": [2.726, 2.742, 2.758]}}, "biaxial_strain_on_(1 1 0)": {"strain_%": [-2.0, -1.0, 0.0, 1.0, 2.0], "stress_GPa": [-10.17, -4.84, 0.0, 4.36, 8.28], "volume_change_per_unit_strain": 1.09, "defect": {"change_in_formation_energy_meV": [-65, -28, 0, 22, 35], "mean_distance_from_Ga_to_its_8_nearest_Mo_Å": [2.719, 2.73, 2.742, 2.753, 2.765]}}, "uniaxial_stress_along_[1 0 0]": {"strain_%": [-1.0, 0.0, 1.0], "stress_GPa": [-4.2, 0.0, 4.0], "volume_change_per_unit_strain": 0.49, "defect": {"change_in_formation_energy_meV": [-17, 0, 5], "mean_distance_from_Ga_to_its_8_nearest_Mo_Å": [2.736, 2.742, 2.747]}}}, "run_times": ["PBEsol relaxation, in the DFT code (128 atoms): 77 s on 32 vCPUs (AMD EPYC).", "PBEsol relaxation and search for lower states of the perfect supercell, in the DFT code (128 atoms): 113 s on 32 vCPUs (AMD EPYC).", "PBEsol relaxation and search for lower states, in the DFT code (128 atoms): 821 s on 32 vCPUs (AMD EPYC).", "PBEsol relaxations and searches for lower states under strain of the perfect supercell, in the DFT code, 3 runs (128 atoms): 189 to 1,262 s each on 32 vCPUs (AMD EPYC).", "PBEsol relaxations and searches for lower states under strain, in the DFT code, 3 runs (128 atoms): 1,002 to 3,061 s each on 32 vCPUs (AMD EPYC).", "r²SCAN relaxation and search for lower states of the perfect supercell, in the DFT code (128 atoms): 97 s on 32 vCPUs (AMD EPYC).", "r²SCAN relaxation and search for lower states, in the DFT code (128 atoms): 651 s on 32 vCPUs (AMD EPYC).", "RPBE relaxation and search for lower states of the perfect supercell, in the DFT code (128 atoms): 63 s on 32 vCPUs (AMD EPYC).", "RPBE relaxation and search for lower states, in the DFT code (128 atoms): 317 s on 32 vCPUs (AMD EPYC)."]}